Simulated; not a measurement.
{"formula": "RbTcO4", "space_group": "I4_1/a", "property": "electric field gradients and quadrupole couplings", "method": {"name": "r²SCAN", "program": "dft", "known_error": "In our tests on 74 crystals, 83 quadrupole couplings of various elements lay typically 10% from the measured ones, and within 25% four times in five, though small ones can be far off."}, "notes": ["The gradients are for atoms at rest. Vzz is the tensor's principal value of largest size. A coupling is the size of eQVzz/h, for the isotope's tabulated quadrupole moment Q (Stone, IAEA, INDC(NDS)-0833, 2021).", "The remaining notes are on the crystal's structure and ground state.", "The gap in r²SCAN is typically 20 to 30% too narrow, by our tests."], "values": {"sites": {"Rb": {"Vzz_1e21_V_per_m2": -1.65, "asymmetry": 0.0, "Vzz_axis": "along c", "isotope": "87Rb", "quadrupole_coupling_size_MHz": 5.32, "highest_NQR_line_MHz": 2.66}, "Tc": {"Vzz_1e21_V_per_m2": 1.1, "asymmetry": 0.0, "isotope": "99Tc", "quadrupole_coupling_size_MHz": 3.42, "highest_NQR_line_MHz": 0.571}, "O": {"Vzz_1e21_V_per_m2": 3.55, "asymmetry": 0.11, "isotope": "17O", "quadrupole_coupling_size_MHz": 2.2, "highest_NQR_line_MHz": 0.658}}}, "structure": {"origin_choice": 2, "cell": {"a": 5.842, "c": 13.137}, "sites": [["Rb", "4a", 0, 0.25, 0.125], ["Tc", "4b", 0, 0.25, 0.625], ["O", "16f", 0.1115, 0.0365, 0.6996]], "relaxed_in": "r²SCAN", "starting_structure": "a calculated one from the Materials Project"}, "ground_state": {"method": "r²SCAN", "program": "dft", "energy_above_hull_meV_per_atom": 0, "magnetic_order": "none"}, "notes_on_the_results": {"notes": ["The remaining notes are on the crystal's structure and ground state.", "An estimate puts this formula's other structure higher. It rests on a stored DFT result in the DFT code's r²SCAN+rVV10, shifted by a fit to the scale of the DFT code's r²SCAN. Only the shift depends on a structure that a learned potential relaxed."]}, "run_times": {"this_property": ["r²SCAN single point with electric field gradients (12 atoms, 200 k-points): 12 s on 4 vCPUs (Intel Xeon)."]}}